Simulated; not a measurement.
{"formula": "Zr5Sn3", "space_group": "P6_3/mcm", "property": "relaxed structure and ground state", "method": {"name": "r²SCAN", "program": "dft", "spin_orbit_shift_from": {"band gap": "r²SCAN+SOC", "formation energy": "r²SCAN+SOC"}, "in_general": "The crystal is relaxed with density functional theory in a plane-wave PAW code, using r²SCAN, a meta-GGA functional, with spin. DFT starts from a learned potential's guess (PET-MAD or PET-OMat) where that lies near the starting structure, and from the starting structure too where the guess goes far. A few collinear magnetic orders are tried wherever a moment survives, and the relaxation keeps the starting symmetry unless such an order lowers it. All this is at 0 K, for perfectly ordered crystals, without zero-point energy, spin–orbit coupling, a Hubbard U or long-range dispersion forces.", "caveats": ["Grey tin, the reference for Sn, really lies about 0.02 eV per atom below white tin, the metal (Mehl et al., arXiv:2010.07168), and r²SCAN makes that 0.13. So a metal's formation energy can be about 0.1 eV too high for each Sn atom, as our fit to measured intermetallics also finds, with a wide scatter. That changes its energy above competing phases only as far as elemental Sn is one of those competing phases."]}, "notes": ["Grey tin, the reference for Sn, really lies about 0.02 eV per atom below white tin, the metal (Mehl et al., arXiv:2010.07168), and r²SCAN makes that 0.13. So a metal's formation energy can be about 0.1 eV too high for each Sn atom, as our fit to measured intermetallics also finds, with a wide scatter. That changes its energy above competing phases only as far as elemental Sn is one of those competing phases."], "structure": {"cell": {"a": 8.521, "c": 5.795}, "sites": [["Zr", "4d", "1/3", "2/3", 0], ["Zr", "6g", 0.2484, 0, 0.25], ["Sn", "6g", 0.6089, 0, 0.25]], "relaxed_in": "r²SCAN", "starting_structure": "a calculated one from the Materials Project", "before_relaxation": {"space_group": "P6_3/mcm", "cell": {"a": 8.524, "c": 5.798}, "sites": [["Zr", "4d", "1/3", "2/3", 0], ["Zr", "6g", 0.2493, 0, 0.25], ["Sn", "6g", 0.6092, 0, 0.25]]}}, "values": {"volume_Å3_per_atom": 22.78, "density_g_per_cm3": 7.4, "formation_energy_eV_per_atom": -0.633, "cohesive_energy_eV_per_atom": 5.41, "band_gap_eV": 0.0, "formation_energy_with_spin_orbit_eV_per_atom": -0.635, "band_gap_with_spin_orbit_eV": 0.0, "magnetic_order": "none"}, "notes_on_the_results": {"notes": ["Relaxed Zr₅Sn₃: space group P6_3/mcm, 16 atoms in the primitive cell, 22.78 Å³ per atom, 7.40 g/cm³", "Neighbours: Zr1 has 8 Zr (2 at 2.90 and 6 at 3.57 Å) and 6 Sn at 3.00 Å. Zr2 has 5 Sn (2 at 2.92, 1 at 3.07 and 2 at 3.14 Å) and 10 Zr (4 at 3.57, 4 at 3.59 and 2 at 3.67 Å). Sn has 9 Zr at 2.92 to 3.14 Å and 2 Sn at 3.44 Å.", "Formation energy: −0.633 eV per atom, from ω-Zr (space group P6/mmm, lower in r²SCAN than its usual form) and grey Sn (space group Fd-3m).", "Magnetism: no moments. No lower state came from starting with parallel or opposed spins.", "Band gap (r²SCAN): none, so it is a metal. The density of states at the Fermi level, averaged over about 0.1 eV, is 0.49 per eV per atom.", "In r²SCAN it is a metal with spin–orbit coupling and without it. The coupling hardly changes the density of states at the Fermi level.", "In r²SCAN the coupling lowers the formation energy by 0.002 eV per atom, to −0.635."]}, "run_times": {"this_calculation": ["r²SCAN single point, 9 runs (16 atoms): from 13 s (96 k-points, light settings) to 2.1 min (96 k-points, spin-polarised, light settings) on 4 vCPUs (AMD EPYC), summing to 5.6 min.", "r²SCAN single point, 3 runs (16 atoms, 96 k-points, spin-polarised, light settings): 30 to 67 s each on 16 vCPUs (AMD EPYC), summing to 2.2 min.", "r²SCAN relaxation (16 atoms, 175 k-points, 5 steps): 8 s on 16 vCPUs (AMD EPYC).", "r²SCAN single point with band energies (16 atoms, 175 k-points, bands at 78 k-points): 14 s on 16 vCPUs (AMD EPYC).", "r²SCAN single point with density of states (16 atoms, 80 k-points, 640-point k-mesh for the density of states): 11 s on 16 vCPUs (AMD EPYC).", "r²SCAN+SOC single point with density of states (16 atoms, 80 k-points, 640-point k-mesh for the density of states): 54 s on 16 vCPUs (AMD EPYC).", "Together these used 80 vCPU-minutes."]}}